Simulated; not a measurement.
{"formula": "RbBiCr4O14", "space_group": "P2_1/c", "property": "point defect", "of": {"defect": "N on O's site", "site": ["O", "4e", 0.3096, 0.1007, 0.7994]}, "method": {"name": "DD-RSH-CAM supercell at one k-point, with the atoms held where r²SCAN left them after a search in PBEsol, and corrected for its size", "program": "VASP 6.6.1, with our DFT code for the band gap and the permittivities, and pydefect 0.10.1 for the correction", "known_error": "Four deep acceptors' levels were 0.4 to 1.2 eV deeper than measured."}, "notes": ["Charges from +3 to −1 were calculated, in a supercell of 160 atoms whose images lie 12.0 Å apart. There, at one mean-value k-point, away from Γ, VASP relaxed 17 defect structures with PBEsol, and then, with r²SCAN, the best at each charge that the defect held. A relaxation stops, often at its first step in the second functional, once it is predicted to gain under 4 meV more in the first or 8 meV in the second, and that gain is counted. One that runs out of steps may have up to 50 meV left. The size correction (after Kumagai and Oba) uses a static permittivity of 8 to 22 by axis. Of three sites it is on the one that is lowest at a charge of −1, by 0.35 and 0.48 eV in PBEsol. Its other charges were started only there, and on another site its levels may differ. Of the 14 sites that O has, only three were calculated."], "caution": "Some of these results are doubtful; see the notes after them.", "structure": {"cell": {"a": 8.88, "b": 17.04, "c": 8.3, "beta": 91.71}, "sites": [["Rb", "4e", -0.0029, 0.1234, 0.2639], ["Bi", "4e", 0.4913, 0.1245, 0.2911], ["Cr", "4e", 0.2341, 0.0518, 0.6315], ["Cr", "4e", 0.2695, 0.7033, 0.8377], ["Cr", "4e", 0.2846, 0.1845, 0.9159], ["Cr", "4e", 0.2984, 0.5589, 0.5871], ["O", "4e", 0.0566, 0.0476, 0.6387], ["O", "4e", 0.1267, 0.7066, 0.9466], ["O", "4e", 0.126, 0.2217, 0.8736], ["O", "4e", 0.1637, 0.5176, 0.4907], ["O", "4e", 0.2243, 0.6444, 0.6706], ["O", "4e", 0.2794, 0.1, 0.4705], ["O", "4e", 0.3035, 0.5369, 0.1335], ["O", "4e", 0.2933, 0.1607, 0.1086], ["O", "4e", 0.308, 0.7071, 0.2755], ["O", "4e", 0.3096, 0.1007, 0.7994], ["O", "4e", 0.3663, 0.5016, 0.7269], ["O", "4e", 0.4099, 0.6643, 0.9348], ["O", "4e", 0.4172, 0.2449, 0.8711], ["O", "4e", 0.4299, 0.5839, 0.4642]], "relaxed_in": "r²SCAN", "starting_structure": "a measured one from the Crystallography Open Database"}, "values": {"stable_charges": null, "transition_levels": null}, "ground_state": {"method": "r²SCAN", "program": "our DFT code", "energy_above_hull_meV_per_atom": 1, "magnetic_order": "none"}, "notes_on_the_results": {"notes": ["VASP then ran DD-RSH-CAM on five of the defect's structures and on the perfect cell, with the atoms held. Those are the states that were stable in r²SCAN or might become so, and the hybrid hasn't tested any other charge. The valence-band top is the perfect cell's highest level, moved by r²SCAN's step from its k-point to the true top, and the gap of 4.8 eV is DD-RSH-CAM's by our DFT code. These values leave out spin–orbit coupling, which narrows the ground state's gap by 0.06 eV. DD-RSH-CAM's share of exact exchange falls from 100% at short range to 25% at long range, which is the inverse of the crystal's electronic permittivity, and is half way between at 0.4 Å. Where a band edge is made of d levels whose shell isn't full, DD-RSH-CAM's gap can be far too wide: by 1 to 3 eV in the monoxides from MnO to NiO (Liu et al., 2020, J. Phys.: Condens. Matter 32, 015502). In our tests it is 0.7 eV too wide in TiO₂, whose shell is empty, and in LiCoO₂, whose cobalt has no moment, it is 6.5 eV where HSE06 gives 4.2.", "Its levels in DD-RSH-CAM aren't settled, since not every run finished soundly.", "Counting from the valence-band top, the study from r²SCAN's energies, in HSE06's gap of 3.4 eV, has (+3/+1) at 1.35 eV; (+1/−1) at 1.89 eV. That puts (+3/+1) 2.08 eV and (+1/−1) 1.53 eV below HSE06's conduction-band bottom.", "These further numbers aren't settled. By DD-RSH-CAM's own states, at +3, +1, 0 and −1, (+3/0) lies 2.38 eV above the valence-band top, and (0/−1) lies 0.83 eV below the conduction-band bottom.", "The remaining notes are on the crystal's structure and ground state.", "Without spin–orbit coupling, a wide gap in r²SCAN of an oxide of Bi is typically within about 10% of the measured edge of absorption."]}, "run_times": {"this_property": ["Our DFT code, r²SCAN DFPT permittivity and Born charges with their ground state (80 atoms, 18 k-points, further k-points of its own for the field's response): 2.8 min on 16 vCPUs (Intel Xeon).", "Our DFT code, RPA@r²SCAN dielectric matrix at one q-point with its ground state (80 atoms, 1 k-point, 5,237 empty bands, 100 eV screening cutoff): 12 min on 16 vCPUs (Intel Xeon).", "Our DFT code, DD-RSH-CAM single point (80 atoms, 4 k-points): 8.0 min on 32 vCPUs (AMD EPYC).", "Our DFT code, DD-RSH-CAM's screened stand-in single point with band energies (80 atoms, 4 k-points, bands at 3 k-points): 12 min on 32 vCPUs (Intel Xeon).", "Our DFT code, r²SCAN single point (80 atoms, 8 k-points): 13 s on 16 vCPUs (AMD EPYC).", "Our DFT code, HSE06 single point with band energies (80 atoms, 4 k-points, bands at 3 k-points): 6.7 min on 32 vCPUs (AMD EPYC).", "Our DFT code, r²SCAN single point with band energies (80 atoms, 16 k-points, bands at 4 k-points): 65 s on 16 vCPUs (Intel Xeon).", "Our DFT code, r²SCAN DFPT Γ-point phonons, permittivity and Born charges with their ground state (80 atoms, 18 k-points, further k-points of its own for the field's response): 21 min on 16 vCPUs (AMD EPYC).", "pydefect, finite-size charge corrections, 21 runs: 2 to 5 s each on 4 vCPUs, summing to 55 s.", "Its runs, timed or not, include those on the perfect crystal, and the semilocal search for the defect's structures."]}}